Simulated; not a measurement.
{"formula": "LiTl2YbCl6", "space_group": "P2_1/c", "property": "orbital make-up of the electronic states", "method": {"name": "r²SCAN+rVV10, with Löwdin's projections of the states", "program": "our DFT code", "known_error": "In our tests on 61 crystals, our DFT code and VASP agreed within 0.05 eV on a centre and 1 point on a share nine times in ten, but another choice of orbitals often changes a share by 10 to 60% of itself, and typically moves a centre by 0.1 eV, or by 0.3 for an early metal's d and 0.7 for a metal's p."}, "notes": ["Our DFT code projects the states on free atoms' orbitals, made orthogonal by Löwdin's method, and our own script averages over energy, so counts and shares are approximate.", "A shell's centre is the mean energy of the middle 80% of its filled states, over all its element's atoms, and its marks are the means around their 10% and 90% points. Its count includes its share of the bonds, so a formally empty shell has one too.", "Energies are from the valence-band top, and states are counted down to −12 eV, or −17 for Tl 6s, Tl 6p, Yb 5d and Cl 3p. A shell may have gaps between its marks, so its centre is a mean and needn't be a level. Weight in a distant band can pull a mark far out, and the centre too.", "The shares of the highest filled and the lowest empty state are means over any states that are degenerate with them. Those within 0.3 eV can differ, since a flatter band nearby can outweigh that state.", "The rest of the states lies in shells that aren't named, such as most elements' outer s, or in no orbital, as between the atoms. Most metals' empty p shells aren't projected on, so their neighbours' counts and shares take in part of that weight.", "The d shell of Yb is wide enough to take in part of the neighbours' states, so its weight in the filled states can be too high.", "These states are calculated without spin–orbit coupling, which would split Tl 6p and Yb 4f.", "The remaining notes are on the crystal's structure and ground state.", "r²SCAN binds trivalent Yb too weakly, by about 0.6 eV for each Yb atom beyond its usual error, and divalent YbCl₂ by 0.4, in our tests against measurement. It also puts Yb's filled 4f levels too high, which narrows the gap of a compound of divalent Yb or closes it.", "Beside the open 4f shell of trivalent Ce, Eu or Yb, the gap in r²SCAN+rVV10 usually opens at the 4f levels, and was 4 to 8 times too narrow in our tests on five oxides.", "r²SCAN+rVV10 can choose the wrong magnetic order, or give one to a crystal that really has none."], "caution": "The crystal's structure or ground state is in some doubt; see the notes after the results.", "values": {"filled_shells": {"Tl 6s": {"electrons_per_atom": 1.9, "centre_eV": -2.64, "lower_mark_eV": -4.1, "upper_mark_eV": -0.3}, "Tl 6p": {"electrons_per_atom": 0.7, "centre_eV": null, "lower_mark_eV": null, "upper_mark_eV": -1.2}, "Yb 5d": {"electrons_per_atom": 2.0, "centre_eV": null, "lower_mark_eV": null, "upper_mark_eV": -1.6}, "Yb 4f": {"electrons_per_atom": 13.1, "centre_eV": -1.84, "lower_mark_eV": -2.7, "upper_mark_eV": -0.9}, "Cl 3p": {"electrons_per_atom": 5.5, "centre_eV": -1.76, "lower_mark_eV": -3.2, "upper_mark_eV": -0.7}}, "shares_within_0.3_eV_of_the_valence_band_top_percent": {"Cl 3p": 67, "Tl 6s": 27, "Yb 4f": 4, "the rest": 1}, "shares_within_0.3_eV_of_the_conduction_band_bottom_percent": {"Yb 4f": 84, "Cl 3p": 14, "Tl 6s": 1}, "shares_of_the_highest_filled_state_percent": {"Cl 3p": 69, "Tl 6s": 25, "Yb 4f": 5, "the rest": 1}, "shares_of_the_lowest_empty_state_percent": {"Yb 4f": 89, "Cl 3p": 10, "Tl 6s": 1}, "other_spins_edge_below_the_valence_band_top_eV": 0.02, "other_spins_edge_above_the_conduction_band_bottom_eV": 4.4, "top_and_bottom_have_opposite_spins": false}, "structure": {"cell": {"a": 7.04, "b": 7.174, "c": 12.297, "beta": 124.34}, "sites": [["Li", "2a", 0, 0, 0], ["Tl", "4e", 0.2388, 0.0438, 0.7487], ["Yb", "2d", 0.5, 0, 0.5], ["Cl", "4e", 0.1775, 0.2123, 0.4709], ["Cl", "4e", 0.2625, 0.7071, 0.4722], ["Cl", "4e", 0.3033, 0.0039, 0.2479]], "relaxed_in": "r²SCAN+rVV10", "starting_structure": "a guess, made by putting other elements into another crystal's structure, and relaxing or resizing it with learned potentials"}, "ground_state": {"method": "r²SCAN+rVV10", "program": "our DFT code", "energy_above_hull_meV_per_atom": 0, "magnetic_order": "ferromagnetic", "kind_of_order_is_decided_in_this_method": false}, "notes_on_the_results": {"notes": ["Part of Tl 6p lies far down, among the s bands, which pull its lower mark down to −14.1 eV, and can pull its centre too, which comes out at −4.40 eV, so neither is given as a value.", "Part of Yb 5d lies far down, among the s bands, which pull its lower mark down to −14.0 eV, and can pull its centre too, which comes out at −5.36 eV, so neither is given as a value.", "The remaining notes are on the crystal's structure and ground state.", "The crystal's relaxation began in space group P-1 with 20 atoms in the primitive cell, and ended within 0.03 Å of the higher symmetry of space group P2_1/c.", "The magnetic order is undecided, since the lowest states are too close to rank with confidence. The spins lie 7.0 Å or more apart and hardly couple, so they would be paramagnetic at all but the lowest temperatures."]}, "run_times": {"this_property": ["Our DFT code, r²SCAN+rVV10 single point with density of states (20 atoms, 48 k-points, 384-point k-mesh for the density of states, spin-polarised): 2.3 min on 16 vCPUs (AMD EPYC)."]}}